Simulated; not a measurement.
{"formula": "ScTi2N3", "space_group": "Immm", "property": "dilute substitutional solute", "of": {"solute": "O", "on_the_site_of": "N"}, "method": {"name": "r²SCAN supercell, relaxed in a fixed cell and corrected for its strain", "program": "dft", "known_error": "In pure non-magnetic metals, plain r²SCAN missed 22 measured heats of solution by 0.13 eV on average and up to 0.5, 32 changes of volume by 0.6 Å³ and up to 3.8, with transition metals' the worst, and 18 bindings with a vacancy by 0.07 eV and up to 0.2, and all three heats at saturation were 0.3 to 0.7 eV too high; no compound was checked."}, "notes": ["One atom of O took the place of one of N in a supercell of 96 atoms that repeats every 10.6 Å, and the atoms were relaxed in the fixed cell. Each of two unlike sites was calculated.", "An element's sites are numbered in the order in which the structure lists them."], "structure": {"cell": {"a": 3.044, "b": 4.321, "c": 9.139}, "sites": [["Sc", "2a", 0, 0, 0], ["Ti", "4i", 0, 0, 0.3344], ["N", "2d", 0.5, 0, 0.5], ["N", "4j", 0.5, 0, 0.1728]], "relaxed_in": "r²SCAN", "starting_structure": "a calculated one from the Alexandria database"}, "values": {"replaces": "N", "site": ["N", "4j", 0.5, 0, 0.1728], "heat_of_solution_from_its_element_eV": -4.87, "chemical_potential_of_the_replaced_atom_for_that_heat_from_its_element_eV": -2.92, "heat_of_solution_at_saturation_eV": 0.82, "change_of_volume_Å3_per_solute_atom": 0.7}, "ground_state": {"method": "r²SCAN", "program": "dft", "energy_above_hull_meV_per_atom": 18, "magnetic_order": "none"}, "notes_on_the_results": {"notes": ["Its heat of solution on N2 is −4.87 eV, counted from O₂ molecules, so dissolving it gives off heat. That is for the growth of the host that favours the solute most, with a chemical potential, counted from the element at 0 K, of −2.92 eV for N, in equilibrium with solid TiN from the Materials Project and solid Ti₆N₅ from Alexandria. The heat would be −4.87 eV on N1. At saturation the heat on N2 is 0.82 eV, with chemical potentials, counted from the elements at 0 K, of −4.99 eV for O and −2.22 eV for N, in equilibrium with solid TiN from the Materials Project, solid ScTiN₂ from Alexandria and solid Sc₆ON₅ from Alexandria. That heat depends on how stable solid ScTiN₂ and solid Sc₆ON₅ really are, for which only a predicted structure was used. The higher the heat at saturation, the less dissolves there. The other elements' sites weren't calculated, and may be cheaper.", "With the O on N2, relaxing moves the nearest atoms: 4 Ti by 0.10 Å outwards on average; 2 Sc by 0.02 Å outwards. The O stays on the site, and as nearest neighbours has 2 Sc at 2.20 Å and 4 Ti at 2.21 to 2.29 Å. By the cell's stress and the host's bulk modulus, each atom of O would swell the crystal by 0.7 Å³, or 7% of a mean atom's volume. This state has no moments, and no run started with one on the solute.", "On N1 the O would change the volume by +0.9 Å³, and has 2 Sc at 2.16 Å and 4 Ti at 2.25 Å.", "No site between the atoms was calculated. Each cell was relaxed again after the O had been pushed 0.3 Å off its place, so that no symmetry could hold it. That gained no more than 0.02 eV. A lower form may still have been missed. Zero-point motion and the entropy of vibrations are left out."]}, "run_times": {"this_property": ["Choice of a supercell: 3 s on 16 vCPUs (AMD EPYC).", "r²SCAN single point, 3 runs: from 61 s (6 atoms, 3,072 k-points) to 24 min (96 atoms, 3×3×3 k-mesh, spin-polarised) on 4 vCPUs, summing to 27 min.", "r²SCAN single point, 3 runs: from 16 s (6 atoms, 3,072 k-points) to 2.5 min (96 atoms, 192 k-points) on 16 vCPUs (AMD EPYC), summing to 3.1 min.", "r²SCAN single point (96 atoms, 192 k-points): 6 s on one H100 GPU.", "r²SCAN relaxation in a fixed cell, 4 runs (96 atoms, 3×3×3 k-mesh): from 29 s (4 steps) to 61 s (7 steps) on 16 vCPUs (AMD EPYC), summing to 2.6 min.", "r²SCAN relaxation in a fixed cell, 2 runs (96 atoms, 3×3×3 k-mesh, 5 steps): 7 s each on one H100 GPU.", "Together these used 3.3 vCPU-hours and 20 s of an H100.", "Its runs, timed or not, include those on the perfect crystal, but not any shared ones behind its elements' energies and its competing phases."]}}